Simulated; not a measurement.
{"formula": "KEuPSe4", "space_group": "P2_1/m", "property": "relaxed structure and ground state", "method": {"name": "rVV10", "program": "VASP 6.6.1", "in_general": "The crystal is relaxed with density functional theory in VASP, a plane-wave PAW code, using rVV10, a nonlocal van der Waals functional, with spin. DFT starts from a learned potential's guess (PET-MAD or PET-OMat) where that lies near the starting structure, and from the starting structure too where the guess goes far. A few collinear magnetic orders are tried wherever a moment survives, and the relaxation keeps the starting symmetry unless such an order lowers it. All this is at 0 K, for perfectly ordered crystals, without zero-point energy, spin–orbit coupling or a Hubbard U. VASP gives the energies, forces and stresses, and our own optimiser moves the atoms and the cell, with the stress corrected for the finite cutoff.", "caveats": ["The ground state's runs didn't search the filling of the open d or f shell, so a state of lower energy, perhaps with a gap, may have been missed."]}, "caution": "Some of these results are doubtful; see the notes after them.", "values": {"volume_Å3_per_atom": 29.22, "density_g_per_cm3": 4.37, "formation_energy_eV_per_atom": -0.96, "band_gap_eV": 0.0, "magnetic_order": "ferromagnetic", "net_spin_moment_μB_per_formula_unit": 6.88, "largest_atomic_spin_moment_μB": 6.71}, "structure": {"cell": {"a": 6.9, "b": 6.944, "c": 8.967, "beta": 107.79}, "sites": [["K", "2e", 0.2317, 0.25, 0.4326], ["Eu", "2e", 0.2672, 0.25, 0.9485], ["P", "2e", 0.7017, 0.25, 0.8046], ["Se", "2e", 0.8847, 0.25, 0.0633], ["Se", "2e", 0.9019, 0.25, 0.6473], ["Se", "4f", 0.4898, 0.5083, 0.7607]], "relaxed_in": "rVV10", "starting_structure": "a measured one from the Crystallography Open Database", "before_relaxation": {"space_group": "P2_1/m", "cell": {"a": 6.847, "b": 6.952, "c": 9.044, "beta": 107.68}, "sites": [["K", "2e", 0.2265, 0.25, 0.4305], ["Eu", "2e", 0.2713, 0.25, 0.9525], ["P", "2e", 0.6985, 0.25, 0.8037], ["Se", "2e", 0.8702, 0.25, 0.0529], ["Se", "2e", 0.9007, 0.25, 0.655], ["Se", "4f", 0.4951, 0.5018, 0.7558]]}}, "measured": ["Measured at 173 K: a = 6.847 Å, b = 6.952 Å, c = 9.044 Å and β = 107.68° (Aitken et al., Inorganic Chemistry, 2000; COD 4320829). The relaxed volume is 0.3% smaller. In the measured cell, the relaxed fractional coordinates put every atom within 0.12 Å of its measured place. One P atom's 4 nearest Se in the measured crystal lie at a mean of 2.20 Å, and in the relaxed one the same atoms lie at a mean of 2.27 Å. Either the calculation or the measurement may be at fault, since published coordinates are often much less sure than the cell."], "notes_on_the_results": {"notes": ["Relaxed KEuPSe₄: space group P2_1/m, 14 atoms in the primitive cell, 29.22 Å³ per atom, 4.37 g/cm³", "Neighbours: K has 8 Se (3 at 3.40, 3 at 3.44 and 2 at 3.61 Å). Eu has 8 Se (6 at 3.08 to 3.16 and 2 at 3.62 Å) [1 more Se at 4.07 Å]. P has 4 Se (1 at 2.26, 2 at 2.27 and 1 at 2.28 Å). Se1 has 1 P at 2.28 Å, 3 Eu (1 at 3.11 and 2 at 3.62 Å) and 1 K at 3.44 Å. Se2 has 1 P at 2.26 Å, 1 Eu at 3.08 Å and 3 K (1 at 3.40 and 2 at 3.61 Å). Se3 has 1 P at 2.27 Å, 2 Eu at 3.12 and 3.16 Å and 2 K at 3.40 and 3.44 Å. The shortest Eu–P distance is 3.61 Å and K–P 3.88 Å.", "DFT ends in this structure both from the starting structure and from a learned potential's guess.", "Formation energy: −0.960 eV per atom, from bcc K (space group Im-3m), bcc Eu (space group Im-3m, antiferromagnetic in rVV10), black P (space group Cmce; measured enthalpies usually start from red P or else from white P, which lies higher) and trigonal Se (space group P3_121).", "Magnetism: undecided, since the lowest states are too close to rank with confidence. One has opposed spins and no net moment, and the results here are for another, which is ferromagnetic, with a net moment of 6.88 μB per formula unit (μ₀M = 0.392 T). The pairs that Se bridges at over 140° are Eu–Se–Eu at 6.90 Å (148°) and 6.94 Å (147°). The moments within atomic spheres, whose radii are about 0.4 of each atom's shortest bond and so grow with it, are Eu 6.71 μB.", "No state is clearly lower than this one, of those found from ten collinear starts. On the structure relaxed from parallel spins, rougher runs with fewer k-points give the states these energies in meV per Eu, by the share of Eu–Eu pairs that are opposed: half at 4.63 Å, half at 5.35 Å, none at 6.90 Å, all at 6.94 Å and half at 8.50 Å, −2.1; none at 4.63 Å, all at 5.35 Å, all at 6.90 Å, none at 6.94 Å and all at 8.50 Å, −1.8; none at 4.63 Å, all at 5.35 Å, all at 6.90 Å, none at 6.94 Å and none at 8.50 Å, −1.1; half at 4.63 Å, half at 5.35 Å, all at 6.90 Å, all at 6.94 Å and half at 8.50 Å, −0.9; parallel, 0. With each relaxed and with the full k-points, the lowest of them lies 1.2 meV per Eu below this state, which is too little to count. The list leaves out further states, from +0.3 up.", "Band gap (rVV10): none, as the valence and conduction bands overlap, by at least 0.26 eV. The density of states at the Fermi level, averaged over about 0.1 eV, is 0.70 per eV per atom. Its spin polarisation is 75%, in favour of the majority spin. But rVV10 puts europium's filled 4f states too high, which often closes a gap, and makes what is said of the two spins unreliable. The electrons here nearly fill whole bands, so the real crystal may well be a semiconductor."], "on_the_method": {"caveats": ["The density of states at the Fermi level, averaged over about 0.1 eV, is 0.70 per eV per atom. Its spin polarisation is 75%, in favour of the majority spin. But rVV10 puts europium's filled 4f states too high, which often closes a gap, and makes what is said of the two spins unreliable."]}}, "run_times": {"this_calculation": ["VASP, rVV10 single point, 10 runs (14 atoms, spin-polarised): from 1.8 min (18 k-points, light settings) to 8.2 min (120 k-points) on 16 vCPUs, summing to 43 min.", "VASP, rVV10 single point, 9 runs (28 atoms, spin-polarised): from 5.5 min (36 k-points, light settings) to 12 min (30 k-points, light settings) on 32 vCPUs, summing to 72 min.", "The learned potential PET-OMat, finite-difference Hessian to precondition DFT's relaxation, 2 runs (14 atoms): 8 to 11 s each on 4 vCPUs (Intel Xeon).", "VASP, rVV10 relaxation, 2 runs (14 atoms, spin-polarised): 41 min (24 k-points, 8 steps) and 64 min (54 k-points, 6 steps) on 16 vCPUs (AMD EPYC).", "VASP, rVV10 single point with band energies (14 atoms, 120 k-points, bands at 120 k-points, spin-polarised): 19 min on 16 vCPUs (AMD EPYC).", "Together these used 83 vCPU-hours."]}}